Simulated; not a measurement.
{"formula": "Na2FeIrO6", "space_group": "Cm", "property": "magnetic moments under pressure", "method": {"name": "r²SCAN+U (U = 2.5 eV on Fe), from cells of slightly less and more volume with the shape and atoms relaxed, at 0 K", "program": "dft", "known_error": "In our tests of r²SCAN on three strongly magnetic metals, the net moment's fall with pressure was within 12% of the measured one in two of them, but three times too small in YFe₂, and in 29 crystals whose d ln m/d ln V was 1 or more, another meta-GGA found no magnetic order in half, and typically differed by a factor of two in the rest."}, "notes": ["The values leave out spin–orbit coupling.", "The remaining notes are on the crystal's structure and ground state.", "The magnetic orders were compared without spin–orbit coupling, which is strong on Ir, and can change which is lowest.", "r²SCAN+U can choose the wrong magnetic order, or give one to a crystal that really has none."], "caution": "The crystal's structure or ground state is in some doubt; see the notes after the results.", "values": {"log_moment_slope_with_log_volume": 0.25, "hydrostatic_bulk_modulus_GPa": 135}, "structure": {"cell": {"a": 9.234, "b": 5.408, "c": 5.382, "beta": 125.43}, "sites": [["Na", "2a", 0, 0, 0], ["Na", "2a", 0.4991, 0, 0.4739], ["Fe", "2a", 0.247, 0, 0.7411], ["Ir", "2a", 0.7497, 0, 0.2354], ["O", "2a", 0.5074, 0, 0.9084], ["O", "2a", 0.9939, 0, 0.5694], ["O", "4b", 0.2066, 0.2537, 0.4334], ["O", "4b", 0.2976, 0.2559, 0.0404]], "relaxed_in": "r²SCAN+U (U = 2.5 eV on Fe)", "starting_structure": "a calculated one from the Alexandria database"}, "ground_state": {"method": "r²SCAN+U", "program": "dft", "energy_above_hull_meV_per_atom": 43, "magnetic_order": "antiferromagnetic", "kind_of_order_is_decided_in_this_method": false}, "notes_on_the_results": {"notes": ["With 2% less and more volume (steps of 0.02 in ln V), and the shape and atoms relaxed, in the same magnetic order, the pressure changes by +2.83 and −2.57 GPa, which is a bulk modulus of 135 GPa. Each 1% of volume changes a by 0.36%, b by 0.33% and c by 0.28%, and the angles too.", "The integral of the spin density's size, which is 0.60 μB per atom, changes by −0.53% when squeezed and by +0.49% when stretched, so d ln m/d ln V is 0.25.", "The remaining notes are on the crystal's structure and ground state.", "The crystal's relaxation began in space group R-3 with 10 atoms in the primitive cell, and didn't keep that symmetry.", "The magnetic order is undecided, since the lowest states are too close to rank with confidence.", "Against the structure on which the magnetic orders were first compared, the lowest one's relaxation shifts atoms by up to 0.30 Å.", "The crystal comes out as a metal with its U, which suits insulators: a U favours moments, and an order of charges or orbitals that would open a gap can be missed."]}, "run_times": {"this_property": ["r²SCAN+U relaxation in a fixed cell, 9 runs (20 atoms, 450 k-points, spin-polarised): from 2.3 min (1 step) to 12 min (5 steps) on 16 vCPUs (Intel Xeon), summing to 46 min."]}}